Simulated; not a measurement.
{"material": "amorphous SiO₂/largely crystalline HfO₂ with an oxide layer of 75% Sc and 25% Ga", "family": "dipole layers between amorphous silica and largely crystalline hafnia", "design": {"dopant": "Ga", "codopant": "Sc", "share": 75}, "added_cations_1e14_per_cm2": {"Ga": 1.81, "Sc": 5.44}, "method": "Learned potentials made this structure. NEP89 quenched the two films, and PET-MAD relaxed them, and then, with every mass set to 25 u, melted the middle of the stack at 5000 K, held it at 3200 K for 4.5 ps, cooled it to 1400 K in 9 ps and then to 100 K, and relaxed it. r²SCAN at 500 eV (PAW, Γ point, dipole correction) then relaxed it for up to 12 steps, towards 0.12 eV/Å. Atoms tagged 0 stayed where the potentials put them, and those tagged 2 moved as one body. The undoped stacks' and crystalline oxides' values were calculated beforehand in the DFT code, with the same PAW files. A threshold shift is the vacuum step of a blank, which is the same stack with a layer of HfO₂, less this stack's.", "check_against_measurements": "This method missed its check: for six elements, differences between mean shifts were 0.32 V off, where 0.25 was allowed and predicting no change gives 0.44. That supports a large change's direction, and not its size. The other quantities are unchecked. No measured shift was compared for Ga. Measured with Sc alone, in other stacks: −0.05 V for a whole film of its oxide, with fixed charge taken out (Adachi et al., ECS Transactions 11(4), 157, 2007).", "limits": "There is no silicon channel, gate metal or fixed charge, and the layer was put at the interface by hand. The potentials have no explicit long-range electrostatics. PET-MAD's energies favour large dipoles more than r²SCAN's do, so it probably exaggerates differences between layers. The slab's free faces can set its gap. The melt's height is fixed by an assumed volume for each oxide, which the added thickness mostly repeats.", "note": "This is one small glass. Its step scatters from glass to glass by 0.6 to 1.2 V, depending on the layer, so only the mean of many is a prediction. A state's shares are as the DFT code divides it among the atoms, and another division would give other shares.", "zero_of_the_shifts": "The blank only adds HfO₂ to HfO₂, which should shift nothing, yet its vacuum step lies 0.26 ± 0.05 V from that of the stack with no layer, for an unknown cause. So the zero of these shifts is unsure by about that much, and those from the blank were mostly more negative than the measured ones. This layer's mean shift is negative from the blank and positive from the stack with no layer, so the calculation doesn't show which way it moves a threshold.", "threshold_shift_of_all_cells_V": {"mean": -0.206, "standard_error": 0.065, "cells": 125, "mean_from_the_stack_with_no_layer": 0.062}, "r2SCAN": {"vacuum_step_hafnia_less_silica_eV": -1.016, "slab_gap_eV": 4.225, "highest_filled_state_shares": {"O": 0.94, "Si": 0.0, "Hf": 0.06, "Ga": 0.0, "Sc": 0.0}, "lowest_empty_state_shares": {"O": 0.4, "Si": 0.0, "Hf": 0.6, "Ga": 0.0, "Sc": 0.0}, "threshold_shift_V": -0.477, "largest_force_left_eV_per_angstrom": 0.1, "dopants": {"Ga": {"effective_coordination_number": 4.28, "oxygen_bond_angstrom": 1.854, "share_of_its_oxygens_on_Si": 0.33, "share_of_its_oxygens_on_Hf": 0.56}, "Sc": {"effective_coordination_number": 4.4, "oxygen_bond_angstrom": 2.038, "share_of_its_oxygens_on_Si": 0.67, "share_of_its_oxygens_on_Hf": 0.38}}, "Si_O_Si_bridges": 39, "oxygens_on_one_Si": 18, "O_O_bonds": 0}, "HSE06_on_that_structure": {"vacuum_step_hafnia_less_silica_eV": -1.132, "slab_gap_eV": 5.254}, "structure_from_the_learned_potentials": {"cell_angstrom": [10.5, 10.5, 29.0], "elements": "O Si Si O O Si Si O O Si O O Si O O O O O Si O O O O O O O O O Si O O Si O O O Si Si O O O Si O O O Si O O Si O O Si Si Si O Si O O O O Si O O Si Si Si O Si Si O O O O Hf Hf O Hf Hf O O O Hf Hf O O O O O O O O O O Hf O O O Hf Hf Hf O O O O O O Hf O Hf O O O O O O O O O Hf Hf Hf O O O Hf O O O Hf O O Hf Hf Hf O O Hf O O Hf O O Hf O Hf O O Ga O Sc O Sc Ga O O O O O Sc O Sc Sc Sc O O", "tags": "10001011111010010011000010101010111011110000100001011100011010100010011012111211221212221212222112122111222112121122222121111112121121222211112211111111111111111111", "positions_angstrom": [[10.3, 10.266, 10.382], [2.773, 7.508, 6.198], [5.548, 6.995, 7.002], [3.584, 1.217, 7.943], [2.519, 2.258, 10.202], [3.217, 6.475, 8.708], [10.258, 4.877, 10.711], [2.393, 6.934, 16.532], [3.938, 0.06, 10.226], [3.786, 9.674, 11.572], [7.676, 2.615, 9.359], [2.497, 7.604, 7.798], [5.784, 2.075, 15.066], [8.548, 8.969, 6.04], [0.393, 4.509, 6.777], [0.266, 8.036, 15.482], [6.854, 7.806, 7.514], [10.115, 5.268, 9.14], [3.8, 1.501, 9.548], [4.627, 8.343, 11.315], [9.142, 8.653, 8.61], [6.147, 5.694, 6.241], [2.276, 0.732, 5.811], [8.913, 0.657, 7.577], [2.727, 4.354, 11.957], [10.33, 0.14, 5.433], [1.899, 2.094, 12.877], [8.212, 4.478, 7.484], [1.915, 2.976, 11.518], [4.796, 1.503, 5.661], [0.398, 3.417, 11.055], [2.027, 4.667, 6.73], [3.043, 6.46, 10.298], [4.214, 2.119, 14.598], [5.083, 2.388, 10.024], [0.05, 9.358, 9.031], [6.225, 3.395, 9.509], [8.455, 1.569, 18.646], [4.193, 10.281, 12.994], [1.26, 9.292, 17.616], [6.69, 4.342, 6.941], [7.545, 0.778, 5.317], [4.416, 7.71, 6.046], [2.776, 3.269, 6.321], [7.783, 0.152, 13.681], [5.593, 3.934, 8.084], [2.401, 5.958, 5.763], [9.656, 5.201, 7.592], [9.346, 6.672, 6.981], [7.274, 9.599, 12.495], [8.824, 0.057, 6.045], [2.327, 5.94, 11.65], [0.726, 9.088, 11.297], [0.842, 8.222, 9.908], [1.202, 10.078, 6.138], [2.55, 5.073, 8.219], [4.798, 6.534, 8.362], [8.82, 4.995, 11.411], [2.606, 6.844, 12.922], [6.364, 1.635, 6.074], [6.448, 4.715, 10.419], [6.475, 1.238, 7.656], [7.392, 5.714, 11.28], [3.366, 1.736, 6.428], [7.773, 1.135, 8.64], [0.888, 9.844, 7.729], [1.622, 8.357, 16.271], [8.456, 7.984, 7.306], [6.737, 3.186, 5.829], [0.725, 5.955, 11.403], [7.566, 0.026, 9.756], [1.851, 8.677, 5.545], [4.519, 8.71, 19.558], [4.53, 2.196, 23.257], [7.861, 9.758, 17.846], [0.936, 2.848, 16.799], [1.214, 8.431, 19.58], [2.779, 1.048, 23.681], [6.153, 2.234, 19.522], [2.353, 1.293, 16.241], [2.777, 10.113, 22.154], [6.282, 10.112, 22.152], [8.08, 4.428, 17.979], [4.53, 3.449, 21.676], [8.454, 6.891, 18.656], [6.282, 8.739, 23.622], [9.78, 8.738, 23.634], [8.041, 8.701, 21.671], [0.831, 3.409, 14.875], [2.778, 6.3, 23.683], [6.078, 7.54, 19.137], [4.53, 0.724, 21.866], [9.777, 4.858, 22.158], [8.029, 5.977, 21.863], [6.281, 1.047, 23.68], [8.54, 9.68, 14.741], [7.976, 3.297, 19.603], [4.529, 7.446, 23.254], [6.033, 5.44, 14.606], [1.022, 8.7, 21.671], [8.032, 3.451, 21.674], [9.853, 9.468, 19.69], [6.389, 4.7, 20.033], [4.592, 10.057, 18.034], [1.029, 0.728, 21.865], [2.776, 4.86, 22.161], [4.528, 5.974, 21.868], [2.737, 0.604, 18.057], [6.326, 9.926, 20.038], [6.281, 3.488, 23.628], [2.668, 3.982, 16.69], [8.032, 0.727, 21.862], [0.838, 0.046, 14.081], [0.701, 6.698, 18.889], [1.028, 3.449, 21.678], [2.775, 8.74, 23.622], [6.279, 6.299, 23.681], [8.032, 2.194, 23.256], [6.279, 4.861, 22.158], [6.378, 0.72, 18.252], [4.531, 8.699, 21.671], [3.576, 2.121, 18.817], [3.061, 7.44, 19.152], [2.421, 5.527, 18.098], [2.147, 9.507, 11.8], [9.93, 1.484, 16.125], [9.557, 4.526, 20.122], [8.031, 7.446, 23.254], [6.724, 5.906, 12.748], [9.775, 3.486, 23.632], [7.919, 8.593, 19.49], [9.706, 0.359, 17.731], [1.026, 7.447, 23.255], [2.834, 4.704, 19.959], [9.776, 6.295, 23.683], [9.78, 10.108, 22.156], [9.779, 1.043, 23.683], [1.027, 5.975, 21.867], [4.538, 3.649, 19.556], [5.95, 1.736, 16.651], [2.71, 9.904, 19.961], [6.586, 5.827, 18.126], [2.779, 3.489, 23.633], [1.029, 2.194, 23.26], [10.082, 8.644, 12.341], [6.447, 3.503, 14.719], [9.726, 5.532, 18.609], [8.812, 1.23, 13.071], [2.846, 0.42, 14.289], [4.652, 5.09, 18.099], [6.041, 7.977, 12.532], [10.17, 9.135, 14.183], [0.515, 4.548, 17.738], [2.76, 9.087, 15.351], [4.07, 5.224, 14.68], [6.49, 0.834, 14.319], [0.812, 1.379, 18.406], [10.456, 1.794, 13.975], [6.728, 6.175, 16.239], [8.304, 9.169, 10.858], [2.89, 3.642, 14.686], [3.463, 7.198, 14.611], [7.455, 7.297, 10.852], [5.342, 7.483, 14.281]]}, "structure_after_r2SCAN": {"cell_angstrom": [10.5, 10.5, 29.0], "elements": "O Si Si O O Si Si O O Si O O Si O O O O O Si O O O O O O O O O Si O O Si O O O Si Si O O O Si O O O Si O O Si O O Si Si Si O Si O O O O Si O O Si Si Si O Si Si O O O O Hf Hf O Hf Hf O O O Hf Hf O O O O O O O O O O Hf O O O Hf Hf Hf O O O O O O Hf O Hf O O O O O O O O O Hf Hf Hf O O O Hf O O O Hf O O Hf Hf Hf O O Hf O O Hf O O Hf O Hf O O Ga O Sc O Sc Ga O O O O O Sc O Sc Sc Sc O O", "tags": "10001011111010010011000010101010111011110000100001011100011010100010011012111211221212221212222112122111222112121122222121111112121121222211112211111111111111111111", "positions_angstrom": [[10.275, 10.292, 10.359], [2.773, 7.508, 6.198], [5.548, 6.995, 7.002], [3.584, 1.217, 7.943], [2.498, 2.294, 10.207], [3.217, 6.475, 8.708], [10.218, 4.889, 10.712], [2.244, 6.946, 16.533], [3.859, 0.075, 10.251], [3.707, 9.709, 11.611], [7.67, 2.615, 9.358], [2.497, 7.604, 7.798], [5.669, 2.094, 15.052], [8.548, 8.969, 6.04], [0.393, 4.509, 6.777], [0.116, 8.077, 15.482], [6.854, 7.806, 7.514], [10.115, 5.268, 9.14], [3.768, 1.51, 9.555], [4.528, 8.366, 11.35], [9.142, 8.653, 8.61], [6.147, 5.694, 6.241], [2.276, 0.732, 5.811], [8.913, 0.657, 7.577], [2.664, 4.372, 11.966], [10.33, 0.14, 5.433], [1.81, 2.104, 12.876], [8.212, 4.478, 7.484], [1.861, 2.989, 11.525], [4.796, 1.503, 5.661], [0.35, 3.43, 11.049], [2.027, 4.667, 6.73], [3.023, 6.45, 10.297], [4.097, 2.152, 14.609], [5.071, 2.369, 10.015], [0.05, 9.358, 9.031], [6.21, 3.383, 9.511], [8.315, 1.58, 18.656], [4.111, 10.325, 13.027], [1.127, 9.285, 17.625], [6.69, 4.342, 6.941], [7.545, 0.778, 5.317], [4.416, 7.71, 6.046], [2.776, 3.269, 6.321], [7.666, 0.199, 13.612], [5.593, 3.934, 8.084], [2.401, 5.958, 5.763], [9.656, 5.201, 7.592], [9.346, 6.672, 6.981], [7.172, 9.625, 12.44], [8.824, 0.057, 6.045], [2.28, 5.954, 11.647], [0.665, 9.132, 11.31], [0.837, 8.245, 9.934], [1.202, 10.078, 6.138], [2.55, 5.073, 8.219], [4.798, 6.534, 8.362], [8.778, 5.008, 11.408], [2.539, 6.879, 12.906], [6.364, 1.635, 6.074], [6.409, 4.699, 10.434], [6.475, 1.238, 7.656], [7.339, 5.708, 11.297], [3.366, 1.736, 6.428], [7.773, 1.135, 8.64], [0.888, 9.844, 7.729], [1.48, 8.37, 16.268], [8.456, 7.984, 7.306], [6.737, 3.186, 5.829], [0.678, 5.974, 11.399], [7.542, 0.021, 9.738], [1.851, 8.677, 5.545], [4.374, 8.709, 19.576], [4.383, 2.173, 23.278], [7.727, 9.758, 17.862], [0.817, 2.857, 16.813], [1.065, 8.434, 19.595], [2.632, 1.025, 23.702], [5.999, 2.24, 19.494], [2.235, 1.299, 16.252], [2.629, 10.09, 22.174], [6.135, 10.089, 22.173], [7.928, 4.426, 17.998], [4.382, 3.426, 21.696], [8.311, 6.883, 18.708], [6.134, 8.716, 23.643], [9.632, 8.715, 23.654], [7.893, 8.678, 21.691], [0.73, 3.414, 14.892], [2.63, 6.277, 23.703], [5.934, 7.552, 19.136], [4.382, 0.701, 21.887], [9.63, 4.835, 22.179], [7.882, 5.954, 21.883], [6.133, 1.024, 23.701], [8.391, 9.723, 14.694], [7.826, 3.296, 19.622], [4.382, 7.424, 23.275], [5.932, 5.475, 14.625], [0.874, 8.678, 21.691], [7.884, 3.428, 21.694], [9.708, 9.464, 19.71], [6.239, 4.693, 20.052], [4.446, 10.058, 18.058], [0.881, 0.705, 21.886], [2.629, 4.837, 22.181], [4.381, 5.951, 21.888], [2.599, 0.6, 18.073], [6.181, 9.926, 20.054], [6.134, 3.466, 23.649], [2.54, 3.993, 16.715], [7.884, 0.704, 21.882], [0.706, 0.078, 14.084], [0.556, 6.691, 18.931], [0.881, 3.426, 21.699], [2.628, 8.717, 23.642], [6.132, 6.276, 23.701], [7.884, 2.171, 23.276], [6.132, 4.838, 22.178], [6.234, 0.708, 18.256], [4.383, 8.676, 21.691], [3.415, 2.133, 18.812], [2.919, 7.446, 19.149], [2.273, 5.547, 18.126], [2.069, 9.559, 11.851], [9.799, 1.491, 16.127], [9.417, 4.514, 20.138], [7.884, 7.424, 23.274], [6.667, 5.895, 12.766], [9.628, 3.464, 23.652], [7.777, 8.594, 19.506], [9.558, 0.374, 17.735], [0.879, 7.425, 23.275], [2.688, 4.705, 19.976], [9.629, 6.272, 23.703], [9.632, 10.086, 22.176], [9.632, 1.02, 23.704], [0.88, 5.952, 21.887], [4.388, 3.65, 19.572], [5.841, 1.669, 16.614], [2.568, 9.899, 19.981], [6.44, 5.826, 18.155], [2.632, 3.466, 23.654], [0.881, 2.171, 23.281], [9.992, 8.679, 12.322], [6.321, 3.542, 14.774], [9.582, 5.524, 18.628], [8.723, 1.25, 13.006], [2.724, 0.451, 14.299], [4.505, 5.092, 18.123], [5.97, 7.978, 12.524], [10.033, 9.178, 14.179], [0.373, 4.56, 17.738], [2.62, 9.1, 15.346], [3.97, 5.267, 14.721], [6.38, 0.919, 14.214], [0.67, 1.369, 18.408], [10.334, 1.826, 13.981], [6.585, 6.205, 16.272], [8.259, 9.163, 10.849], [2.787, 3.68, 14.728], [3.368, 7.232, 14.618], [7.397, 7.287, 10.859], [5.246, 7.504, 14.264]]}, "run_times": ["melt and quench of 2 cells with the learned potential PET-MAD, 64 runs (164 atoms): 4,152 to 5,146 s each on 4 vCPUs (AMD EPYC).", "r²SCAN relaxation, 127 runs (164 atoms): 97 to 1,127 s each on 16 vCPUs (AMD EPYC, Intel Xeon).", "HSE06 single point, 4 runs (164 atoms): 407 to 981 s each on 16 vCPUs (AMD EPYC, Intel Xeon)."]}